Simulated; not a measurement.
{"formula": "KCa(CO3)F", "space_group": "P-6m2", "property": "Seebeck coefficient against doping and temperature", "of": {"carriers": "holes"}, "method": {"name": "Boltzmann equation at a constant relaxation time, on HSE06's bands with spin–orbit coupling, as our own script fitted them to its levels and r²SCAN's", "program": "The DFT code and BoltzTraP2 26.3.1", "known_error": "In our only tests with gaps over 1 eV in r²SCAN, on three oxides and TiCoSb, whose gaps reach 2.2 eV, it fell short of all 14 measured coefficients, typically by a third."}, "notes": ["BoltzTraP2 interpolated the bands from 72 k-points that symmetry leaves distinct, and misses further points near the edges by about 1 meV.", "Each mass is that of one parabolic band with as many holes and the same conductivity or Seebeck coefficient.", "While one sign of carrier conducts, the coefficient depends on how the relaxation time changes with energy, and not on its length. The second set of values has scattering in proportion to the density of states, which in doped crystals missed measurements by more, nearly always falling short, and sometimes had the wrong sign.", "The highest power factor is sought among the dopings of 10¹⁷ to 10²¹ per cm³ that give the coefficient the carriers' own sign, and leave the Fermi level within 0.5 eV of the gap.", "Doping only moves the Fermi level in the static crystal's bands, which is crude at 10²¹ per cm³. Phonon drag and polarons are left out, and whether the crystal can be so doped or so heated isn't calculated.", "The remaining notes are on the crystal's structure and ground state.", "The gap in r²SCAN is typically 20 to 30% too narrow, by our tests."], "caution": "Some of these results are doubtful; see the notes after them.", "values": {"net_doping_per_cm3": [1e+18, 1e+19, 1e+20, 1e+21], "seebeck_coefficient_microvolt_per_K": {"300 K": [644, 445, 247, 66], "600 K": [703, 505, 306, 113], "900 K": [737, 539, 340, 144]}, "seebeck_coefficient_with_scattering_by_density_of_states_microvolt_per_K": {"300 K": [634, 436, 239, 58], "600 K": [692, 494, 295, 100], "900 K": [722, 524, 325, 126]}, "seebeck_coefficient_by_axis_microvolt_per_K": {"a": {"300 K": [644, 445, 247, 66], "600 K": [703, 505, 306, 113], "900 K": [737, 539, 340, 144]}, "c": {"300 K": [539, 341, 139, -76], "600 K": [589, 390, 189, -31], "900 K": [631, 432, 233, 59]}}, "conductivity_over_relaxation_time_1e18_per_ohm_m_s": {"300 K": [0.018, 0.18, 1.8, 17], "600 K": [0.017, 0.17, 1.7, 16], "900 K": [0.016, 0.16, 1.6, 15]}, "conductivity_over_relaxation_time_by_axis_1e18_per_ohm_m_s": {"a": {"300 K": [0.027, 0.27, 2.7, 25], "600 K": [0.025, 0.25, 2.5, 24], "900 K": [0.024, 0.24, 2.4, 22]}, "c": {"300 K": [7.1e-06, 7e-05, 0.00055, 0.00069], "600 K": [2.8e-06, 2.7e-05, 0.00024, 0.00063], "900 K": [1.5e-06, 1.5e-05, 0.00014, 0.00057]}}, "fermi_level_below_the_valence_band_top_eV": {"300 K": [-0.14, -0.08, -0.02, 0.1], "600 K": [-0.32, -0.2, -0.08, 0.09], "900 K": [-0.51, -0.34, -0.15, 0.07]}, "conductivity_mass_in_electron_masses": {"300 K": [1.6, 1.6, 1.6, 1.7], "600 K": [1.7, 1.7, 1.7, 1.8], "900 K": [1.8, 1.8, 1.8, 1.9]}, "seebeck_mass_in_electron_masses": {"300 K": [3.2, 3.2, 3.1, 2.3], "600 K": [2.5, 2.5, 2.5, 2.1], "900 K": [2.2, 2.2, 2.2, 1.9]}, "highest_power_factor_over_relaxation_time_1e10_W_per_m_K2_s": {"300 K": 13, "600 K": 24, "900 K": 32}, "doping_at_that_power_factor_per_cm3": {"300 K": 3e+20, "600 K": 5e+20, "900 K": 7e+20}, "seebeck_coefficient_at_that_power_factor_microvolt_per_K": {"300 K": 169, "600 K": 172, "900 K": 176}, "gap_of_these_bands_eV": 6.17}, "structure": {"cell": {"a": 5.079, "c": 4.457}, "sites": [["K", "1a", 0, 0, 0], ["Ca", "1d", "1/3", "2/3", 0.5], ["C", "1f", "2/3", "1/3", 0.5], ["O", "3k", 0.8127, 0.1873, 0.5], ["F", "1c", "1/3", "2/3", 0]], "relaxed_in": "r²SCAN", "starting_structure": "a measured one from the Crystallography Open Database"}, "ground_state": {"method": "r²SCAN", "program": "dft", "energy_above_hull_meV_per_atom": 0, "magnetic_order": "none"}, "notes_on_the_results": {"notes": ["The bands are r²SCAN's, corrected by a fit to HSE06's own levels at 59 k-points. Near the edges the fit misses a point that is left out of it by about 1 meV, on average.", "The bands have a gap of 6.17 eV, against a gap of 4.97 eV in r²SCAN with spin–orbit coupling.", "Within 0.3 eV of their top, the valence bands have maxima at A (one valley). Valleys with a barrier of under 15 meV between them count as one.", "The values without an axis are for grains of all orientations side by side. It can conduct under 5% as well along c as it does at best, so the coefficient there is of little use."]}, "run_times": {"this_property": ["r²SCAN+SOC single point with band energies, 2 runs (7 atoms, 5×5×5 k-mesh): 8 s (bands at 54 k-points) and 9 s (bands at 50 k-points) on 16 vCPUs (AMD EPYC).", "r²SCAN+SOC single point with band energies (7 atoms, 5×5×5 k-mesh, bands at 12 k-points): 12 s on 4 vCPUs (AMD EPYC).", "Gaussian-process model of a hybrid's correction to the bands, 3 runs: 1 s each on 4 vCPUs (AMD EPYC), summing to 3 s.", "HSE06+SOC single point with band energies, 2 runs (7 atoms, 80 k-points, light settings): 55 s (bands at 20 k-points) and 60 s (bands at 27 k-points) on 16 vCPUs (AMD EPYC).", "BoltzTraP2, band interpolation and Boltzmann transport (7 atoms, 2 bands, 72 irreducible k-points): 5 s on 4 vCPUs (AMD EPYC).", "BoltzTraP2, band interpolation and search for valleys (7 atoms, 2 bands, 72 irreducible k-points): 3 s on 4 vCPUs (AMD EPYC).", "Together these used 37 vCPU-minutes."]}}